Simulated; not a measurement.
{"formula": "Sc5Ir4In", "space_group": "P4/mmm", "property": "plasma frequency and Fermi velocity", "method": {"name": "r²SCAN", "program": "The DFT code and BoltzTraP2 26.3.1", "known_error": "In our tests on 28 metals, its plasma frequencies missed the measured ones by 13% in the median and were mostly too high, most of all in the magnets Fe and FeSn, at 1.7 and 2.6 times the measured."}, "notes": ["BoltzTraP2 interpolated the bands from 720 irreducible k-points. The sums over the Fermi surface are at 300 K, without spin–orbit coupling. The plasma frequency is Drude's, unscreened. All electrons are taken to have one mean free path λ, which isn't calculated. Correlations that make electrons heavier are left out."], "values": {"plasma_frequency_eV": 3.73, "rms_fermi_velocity_1e5_m_per_s": 6.4, "resistivity_times_mean_free_path_1e-16_ohm_m2": 24.1, "lowest_plasma_frequency_eV": 3.61, "highest_plasma_frequency_eV": 3.95, "resistivity_times_mean_free_path_along_best_axis_1e-16_ohm_m2": 20.0, "resistivity_times_mean_free_path_along_worst_axis_1e-16_ohm_m2": 26.8}, "structure": {"cell": {"a": 3.151, "c": 18.019}, "sites": [["Sc", "1a", 0, 0, 0], ["Sc", "2g", 0, 0, 0.1836], ["Sc", "2g", 0, 0, 0.3685], ["Ir", "2h", 0.5, 0.5, 0.0921], ["Ir", "2h", 0.5, 0.5, 0.2782], ["In", "1d", 0.5, 0.5, 0.5]], "relaxed_in": "r²SCAN", "starting_structure": "a calculated one from the Alexandria database"}, "ground_state": {"method": "r²SCAN", "program": "dft", "energy_above_hull_meV_per_atom": 0, "magnetic_order": "none"}, "notes_on_the_results": {"notes": ["The plasma frequency is 3.61 eV in the ab plane and 3.95 along c, with a root mean square of 3.73. On their own k-mesh, these sums have 0.23 states per eV and atom at the Fermi level.", "The resistivity times λ is 26.8 × 10⁻¹⁶ Ω m² in the ab plane and 20.0 along c, with a harmonic mean of 24.1."]}, "run_times": {"this_property": ["r²SCAN single point with band energies (10 atoms, 324 k-points, bands at 63 k-points): 26 s on 4 vCPUs (AMD EPYC).", "r²SCAN single point with band energies, 6 runs (10 atoms, 324 k-points): from 10 s (bands at 135 k-points) to 20 s (bands at 720 k-points) on 16 vCPUs (AMD EPYC), summing to 1.7 min.", "BoltzTraP2, band interpolation and Boltzmann transport, 4 runs (10 atoms): from 9 s (9 bands, 63 irreducible k-points) to 17 s (10 bands, 720 irreducible k-points) on 4 vCPUs (AMD EPYC), summing to 56 s.", "Together these used 32 vCPU-minutes."]}}